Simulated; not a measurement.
{"formula": "PrAlO3", "space_group": "R-3c", "property": "the electronic and static permittivities, Born charges and optical vibrations at Γ", "method": {"name": "the dielectric response, starting from the crystal as relaxed in HSE06", "program": "our DFT code", "run_in": "HSE06", "as_run": ["Our DFT code calculated the response to a field and the vibrations at Γ by perturbation theory in HSE06, for the relaxed crystal."], "by_quantity": ["birefringence: HSE06, of the electrons alone, at long wavelengths; in size", "refractive index: HSE06, of the electrons alone, at long wavelengths"], "in_general": "Perturbation theory gives the electronic permittivity and, except in most magnets, the Born charges. Where it can't take the ground state's functional, another stands in. Harmonic vibrations give the ions' part. Against measurements, r²SCAN's electronic permittivity was typically 5% off (HSE06's 2%), at worst 31% high or 66% low, and the top frequency 3%. Across 120 crystals, r²SCAN's static permittivity was typically 4% off below 20, and 21% above. Our DFT code gives the electrons' response and force constants. A repeat uses VASP. Our own scripts take slopes where runs give only forces or Berry phases, impose symmetry and sum rules, find the modes, and apply Gonze and Lee's formulas.", "caveats": ["Our PAW files hold the 4f electrons of Pr in the core, as those of a trivalent ion, so its 4f moments and levels are left out unless a method treats that shell by name."]}, "notes": ["Our DFT code calculated the response to a field and the vibrations at Γ by perturbation theory in HSE06, for the relaxed crystal."], "structure": {"cell": {"a": 5.346, "c": 12.962}, "sites": [["Pr", "6a", 0, 0, 0.25], ["Al", "6b", 0, 0, 0], ["O", "18e", 0.4559, 0, 0.25]], "relaxed_in": "HSE06", "starting_structure": "a calculated one from the Materials Project"}, "values": {"electronic_permittivity": 4.11, "static_permittivity": 23.5, "refractive_index": 2.027, "birefringence": 0.021, "lowest_optical_vibration_at_Γ_in_cm⁻¹": 57, "highest_vibration_at_Γ_without_the_longitudinal_shift_in_cm⁻¹": 774, "highest_vibration_at_Γ_with_the_longitudinal_shift_in_cm⁻¹": 774}, "notes_on_the_results": {"notes": ["Electronic permittivity ε∞, with the ions held: 4.14 in the plane of a and b and 4.05 along c, with a mean of 4.11. Well below the gap and above the vibrations, the mean gives a refractive index of 2.027, and the birefringence is 0.021, with the lower index for a field along c.", "Born charges in e, as means over directions: Pr +4.22, Al +2.97, O −2.40.", "Static permittivity, with the ions free and the cell held: 20.4 in the plane of a and b and 29.8 along c, with a mean of 23.5. Of the 19.4 that the ions add to the mean, 7.53 comes from the vibration at 198 cm⁻¹ (kinetic energy 52% O, 32% Pr and 15% Al), 7.21 from that at 154 cm⁻¹ (54% O, 34% Pr and 12% Al) and 3.09 from that at 434 cm⁻¹ (63% Al and 36% O). The polar vibrations' mean frequency, weighted by what each adds and taken over inverse squares, is 193 cm⁻¹.", "Optical vibrations at Γ, without the longitudinal shift, run from 57 to 774 cm⁻¹, and number 27. The lowest one's kinetic energy is 87% O and 13% Pr, and the highest one's 100% O. With the field that a long polar wave brings, the polar vibrations reach 750 cm⁻¹ at most, so the highest frequency is still the 774 of one that isn't polar."]}, "run_times": {"this_calculation": ["Our DFT code, HSE06 DFPT Γ-point phonons with their ground state (10 atoms, 108 k-points): 4.4 min on 16 vCPUs (AMD EPYC).", "Our DFT code, HSE06 single point (10 atoms, 3×3×3 k-mesh): 5 s on 16 vCPUs (AMD EPYC).", "Our DFT code, HSE06 DFPT permittivity and Born charges with their ground state (10 atoms, 3×3×3 k-mesh, 4×4×4 k-mesh for the field's response in a reduced basis, 3×3×3 k-mesh for the exact exchange in that response): 2.5 min on 16 vCPUs (AMD EPYC).", "Together these used 1.9 vCPU-hours."]}}